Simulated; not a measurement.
{"formula": "MgGaRhO4", "space_group": "Imma", "property": "band gap under pressure", "method": {"name": "r²SCAN, from cells of slightly less and more volume with the shape and atoms relaxed, at 0 K", "program": "dft", "known_error": "In our tests of r²SCAN on nine mostly stiff crystals without moments, the gap's dE/d ln V was on average 1.0 eV from the measured one and its dE/dP 7 meV per GPa, though a soft crystal's error per GPa can be many times that."}, "caution": "The crystal's structure or ground state is in some doubt; see the notes after the results.", "values": {"gap_slope_with_pressure_meV_per_GPa": 13.5, "gap_slope_with_log_volume_eV": -2.69, "least_direct_gap_slope_with_log_volume_eV": -2.69, "hydrostatic_bulk_modulus_GPa": 200}, "structure": {"cell": {"a": 5.859, "b": 5.975, "c": 8.351}, "sites": [["Mg", "4c", 0.25, 0.25, 0.25], ["Ga", "4e", 0, 0.25, 0.637], ["Rh", "4a", 0, 0, 0], ["O", "8h", 0, 0.0114, 0.2457], ["O", "8i", 0.2409, 0.25, 0.0006]], "relaxed_in": "r²SCAN", "starting_structure": "a calculated one from the Alexandria database"}, "ground_state": {"method": "r²SCAN", "program": "dft", "energy_above_hull_meV_per_atom": 0, "band_gap_eV": 1.06, "magnetic_order": "none"}, "notes_on_the_results": {"notes": ["With 2% less and more volume (steps of 0.02 in ln V), and the shape and atoms relaxed, the pressure changes by +4.17 and −3.82 GPa, which is a bulk modulus of 200 GPa. Each 1% of volume changes a by 0.35%, b by 0.28% and c by 0.37%.", "The r²SCAN gap changes by +55 meV when squeezed and by −53 meV when stretched, so dE/d ln V is −2.69 eV and dE/dP is 13.5 meV per GPa.", "The gap stays direct, so the least direct gap has nearly the same slope.", "The remaining notes are on the crystal's structure and ground state.", "In our tests on compounds of Rh, Ir, Pd, Pt or Au with oxygen or a halogen, so narrow a gap in r²SCAN was typically 45 to 65% narrower than HSE06's, which may itself be too wide."]}, "run_times": {"this_property": ["r²SCAN relaxation in a fixed cell, 6 runs (14 atoms, 300 k-points): from 8 s (2 steps) to 14 s (4 steps) on 16 vCPUs (AMD EPYC), summing to 66 s.", "r²SCAN single point with band energies, 3 runs (14 atoms, 4×4×4 k-mesh, bands at 55 k-points): 11 to 13 s each on 4 vCPUs (AMD EPYC), summing to 36 s.", "Together these used 20 vCPU-minutes."]}}